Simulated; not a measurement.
{"formula": "CaSc3Au4", "space_group": "R-3m", "property": "relaxed structure and formation energy", "method": {"name": "r²SCAN", "program": "our DFT code", "known_error": "On alloys and other crystals with few anions or none in our tests, it missed measured formation enthalpies by 0.05 eV per atom and volumes by 1.5% on average. Its competing phases and elements may have used any of our builds. Put on one zero, their energies agreed within 0.13 meV per atom in nine of ten, but about one magnetic run in fifty ended in another state."}, "notes": ["A learned potential took the relaxation's first steps, and DFT finished it. No distortion of lower symmetry was looked for, except any that an order of spins or orbitals brings, so the crystal may be unstable against one.", "The values with spin–orbit coupling rest on a further run, with no atom moved. All the others leave it out. In our tests on six compounds, our DFT code and VASP differed by 0.01 eV per atom on average in the coupling's effect on the formation energy.", "The hull is built from a list of measured and predicted phases of these elements, in the same method. Most of those were relaxed by a learned potential and then loosely by DFT, which in a few left the potential's cell as it was.", "In our tests the cohesive energies of 22 transition metals missed by 0.4 eV per atom on average, and a compound carries its elements' errors in proportion.", "The states at the Fermi level are averaged over about 0.1 eV.", "A label such as Sc1 counts that element's sites, in the structure's order.", "The formation energy is relative to fcc Ca, hcp Sc (ferromagnetic in r²SCAN, unlike the real metal; the moments lower that metal by about 40 meV per Sc atom) and fcc Au.", "Our list of phases has no other structure of this formula, so none was compared."], "structure": {"cell": {"a": 4.818, "c": 24.237}, "sites": [["Ca", "3a", 0, 0, 0], ["Sc", "3b", 0, 0, 0.5], ["Sc", "6c", 0, 0, 0.2495], ["Au", "6c", 0, 0, 0.1321], ["Au", "6c", 0, 0, 0.3844]], "relaxed_in": "r²SCAN", "before_relaxation": {"source": "a calculated one from the Alexandria database", "space_group": "R-3m", "cell": {"a": 4.846, "c": 24.482}, "sites": [["Ca", "3a", 0, 0, 0], ["Sc", "3b", 0, 0, 0.5], ["Sc", "6c", 0, 0, 0.249], ["Au", "6c", 0, 0, 0.1313], ["Au", "6c", 0, 0, 0.3845]]}}, "values": {"formation_energy_eV_per_atom": -0.824, "energy_above_hull_meV_per_atom": 35, "cohesive_energy_eV_per_atom": 4.31, "band_gap_eV": 0.0, "states_at_fermi_level_per_eV_per_atom": 0.53, "unenhanced_sommerfeld_coefficient_mJ_per_K2_per_mol_of_atoms": 1.26, "density_g_per_cm3": 9.84, "volume_Å3_per_atom": 20.3, "magnetic_order": "none", "formation_energy_with_spin_orbit_eV_per_atom": -0.855, "band_gap_with_spin_orbit_eV": 0.0, "states_at_fermi_level_with_spin_orbit_per_eV_per_atom": 0.56, "dimensions_of_bonding": 3, "is_polar": false, "nearest_neighbours_Å": {"Sc–Au": 2.8, "Ca–Au": 3.04}, "neighbours": {"Ca": "8 Au (6 at 3.04 and 2 at 3.20 Å) and 6 Sc at 3.44 Å", "Sc1": "8 Au (2 at 2.80 and 6 at 2.90 Å) and 6 Sc at 3.43 Å", "Sc2": "8 Au at 2.85 to 3.27 Å, 3 Sc at 3.43 Å and 3 Ca at 3.44 Å", "Au1": "7 Sc (1 at 2.85, 3 at 2.90 and 3 at 3.02 Å), 1 Ca at 3.20 Å and 6 Au (3 at 3.25 and 3 at 3.41 Å)", "Au2": "5 Sc (1 at 2.80, 3 at 2.89 and 1 at 3.27 Å), 3 Ca at 3.04 Å and 3 Au at 3.41 Å"}, "lowest_mixture_of_other_formulas": [{"formula": "ScAu", "space_group": "Cmcm", "share_of_atoms": 0.75, "formation_energy_eV_per_atom": -0.86, "structure_is_by_analogy": true}, {"formula": "CaAu", "space_group": "P2_1/m", "share_of_atoms": 0.25, "formation_energy_eV_per_atom": -0.853, "structure_is_by_analogy": true}], "energy_above_that_mixture_meV_per_atom": 35}, "notes_on_the_results": {"notes": ["The ScAu in the mixture lies 5 meV per atom below a measured form, which is in space group Pm-3m (COD 1510291).", "No lower state came from starting with parallel or opposed spins."]}, "run_times": {"relaxation_and_ground_state": ["The learned potential PET-MAD, first guess at the structure, which DFT may not use (8 atoms): 13 s on 4 vCPUs (AMD EPYC).", "Our DFT code, r²SCAN single point, 8 runs (8 atoms): from 9 s (242 k-points, light settings) to 20 s (242 k-points, spin-polarised, light settings) on 4 vCPUs (AMD EPYC), summing to 1.8 min.", "Our DFT code, r²SCAN single point, 4 runs (16 atoms, spin-polarised, light settings): from 9 s (121 k-points) to 18 s (128 k-points) on 16 vCPUs (AMD EPYC), summing to 54 s.", "Our DFT code, r²SCAN relaxation (8 atoms, 256 k-points, 5 steps): 19 s on 4 vCPUs (AMD EPYC).", "Our DFT code, r²SCAN single point with band energies (8 atoms, 256 k-points, bands at 154 k-points): 10 s on 16 vCPUs (AMD EPYC).", "Our DFT code, r²SCAN single point with density of states (8 atoms, 108 k-points, 864-point k-mesh for the density of states): 15 s on 4 vCPUs (AMD EPYC).", "Our DFT code, r²SCAN+SOC single point with density of states (8 atoms, 108 k-points, 864-point k-mesh for the density of states): 23 s on 16 vCPUs (AMD EPYC).", "Together these used 34 vCPU-minutes."]}}